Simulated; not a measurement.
{"formula": "Rb2LiAlBr6", "space_group": "P-3m1", "property": "spin–orbit splittings at the band edges", "method": {"name": "r²SCAN with spin–orbit coupling", "program": "dft", "known_error": "In our tests on 11 semiconductors with no atom heavier than tellurium, r²SCAN's split-off energies were typically 5% under the measured ones (in Carrier and Wei, arXiv:cond-mat/0403409), while its gaps are usually too narrow, and its spin splittings have had only one test against measurement (Sakano et al., arXiv:1205.3005)."}, "notes": ["The bands, and so the gap, were made self-consistent with spin–orbit coupling, with no atom moved.", "The crystal has an inversion, which with time reversal keeps every level twofold, so no band's spins are split.", "The remaining notes are on the crystal's structure and ground state.", "The gap of a halide in r²SCAN+rVV10 is typically 25 to 35% too narrow, by our tests."], "values": {"r²SCAN_gap_without_the_coupling_eV": 3.8, "r²SCAN_gap_with_the_coupling_eV": 3.77, "valence_top_at": "Γ", "conduction_bottom_at": "Γ", "valence_spin_splitting_meV": 0, "valence_spin_splitting_coefficient_α_eV_Å": 0, "conduction_spin_splitting_meV": 0, "conduction_spin_splitting_coefficient_α_eV_Å": 0}, "structure": {"cell": {"a": 7.303, "c": 6.29}, "sites": [["Rb", "2d", "1/3", "2/3", 0.2622], ["Li", "1a", 0, 0, 0], ["Al", "1b", 0, 0, 0.5], ["Br", "6i", 0.1617, 0.8383, 0.7316]], "relaxed_in": "r²SCAN+rVV10", "starting_structure": "a calculated one from the Alexandria database"}, "ground_state": {"method": "r²SCAN+rVV10", "program": "dft", "energy_above_hull_meV_per_atom": 13, "magnetic_order": "none"}, "notes_on_the_results": {"notes": ["Without the coupling, neither edge is a threefold level that lies clear of the other bands, so no split-off energy is given."]}, "run_times": {"this_property": ["r²SCAN single point, 2 runs (10 atoms): 5 s (150 k-points) and 6 s (48 k-points) on 4 vCPUs (Intel Xeon).", "r²SCAN single point with band energies, 2 runs (10 atoms, 48 k-points): 6 s (bands at 3 k-points) and 11 s (bands at 39 k-points) on 4 vCPUs (Intel Xeon).", "r²SCAN+SOC single point with band energies (10 atoms, 48 k-points, with a search for the band edges over many further k-points): 4 s on 16 vCPUs (AMD EPYC).", "Together these used 2.9 vCPU-minutes."]}}